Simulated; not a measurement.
{"formula": "LaMg2TaN4", "space_group": "Pmn2_1", "property": "second-order optical susceptibility", "method": {"name": "r²SCAN perturbation theory to third order, for the electrons at low frequency with the ions held", "program": "The DFT code, with our own scripts for the figures over directions", "known_error": "In our tests on 17 crystals with gaps over 1.5 eV in r²SCAN, a main entry was typically 15% from the one measured with infrared light and at worst 3 times it, in NaNO₂, and small entries were far rougher."}, "notes": ["The response has local fields but no excitons, and keeps r²SCAN's own gap, which is about 2.8 eV on its k-mesh, though a mesh can miss the band edges.", "d is half of χ⁽²⁾, in Voigt's notation with x, y and z along a, b and c. Symmetry, and Kleinman's at low frequency, gives the entries that aren't listed, and all change sign in the inverted crystal.", "A powder's d is Kurtz and Perry's root mean square over orientations, which ignores phase matching. The largest d is a size, without its sign.", "Miller's ratio is the powder's d over the cube of the mean linear susceptibility.", "The values leave out spin–orbit coupling.", "The remaining notes are on the crystal's structure and ground state.", "The gap in r²SCAN is typically 20 to 30% too narrow, by our tests."], "structure": {"cell": {"a": 7.399, "b": 5.925, "c": 5.478}, "sites": [["La", "2a", 0, 0.1785, 0], ["Mg", "4b", 0.2493, 0.3316, 0.4849], ["Ta", "2a", 0, 0.8061, 0.4801], ["N", "2a", 0, 0.1348, 0.5342], ["N", "2a", 0, 0.7853, 0.1264], ["N", "4b", 0.2159, 0.6612, 0.6066]], "relaxed_in": "r²SCAN", "starting_structure": "a calculated one from the Alexandria database"}, "values": {"powder_d_pm_per_V": 5.66, "largest_d_with_pump_and_harmonic_polarised_alike_pm_per_V": 8.1, "light_polarised_for_that_d": "along c", "d_pm_per_V": {"d33": -8.1, "d31": 7.36, "d32": 3.53}, "refractive_indices_for_light_polarised": {"along a": 2.397, "along b": 2.259, "along c": 2.329}, "miller_ratio_pm_per_V": 0.065}, "ground_state": {"method": "r²SCAN", "program": "dft", "energy_above_hull_meV_per_atom": 15, "magnetic_order": "none"}, "run_times": {"this_property": ["r²SCAN DFPT Raman tensors and χ⁽²⁾ with their ground state (16 atoms, 3×3×3 k-mesh, 80-point k-mesh for the density and further k-points of its own for the field's response): 3.2 min on 16 vCPUs (Intel Xeon)."]}}